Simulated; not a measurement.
{"formula": "C27H29NO6S", "space_group": "P1", "property": "electric field gradients and quadrupole couplings", "method": {"name": "r²SCAN+rVV10", "program": "dft", "known_error": "In our tests on 74 crystals, 83 quadrupole couplings of various elements lay typically 10% from the measured ones, and within 25% four times in five, though small ones can be far off."}, "notes": ["The gradients are for atoms at rest. Vzz is the tensor's principal value of largest size. A coupling is the size of eQVzz/h, for the isotope's tabulated quadrupole moment Q (Stone, IAEA, INDC(NDS)-0833, 2021). A site's number counts its element's sites in the structure's order.", "Our tests had no ²H, and no ¹⁴N in a molecule. Where water or a CH₃, NH₃ or NH₄ group turns, a measured coupling is an average, and can be far smaller.", "The remaining notes are on the crystal's structure and ground state.", "In a crystal of molecules, the gap in r²SCAN+rVV10 was typically 35 to 45% narrower than by G₀W₀ in our tests."], "caution": "Some of these results are doubtful; see the notes after them.", "values": {"sites": {"C1": {"Vzz_1e21_V_per_m2": 3.11, "asymmetry": 0.26}, "C2": {"Vzz_1e21_V_per_m2": -3.55, "asymmetry": 0.82}, "C3": {"Vzz_1e21_V_per_m2": 2.69, "asymmetry": 0.19}, "C4": {"Vzz_1e21_V_per_m2": 3.79, "asymmetry": 0.11}, "C5": {"Vzz_1e21_V_per_m2": 2.11, "asymmetry": 0.41}, "C6": {"Vzz_1e21_V_per_m2": 3.03, "asymmetry": 0.06}, "C7": {"Vzz_1e21_V_per_m2": 3.35, "asymmetry": 0.26}, "C8": {"Vzz_1e21_V_per_m2": 3.05, "asymmetry": 0.17}, "C9": {"Vzz_1e21_V_per_m2": 1.93, "asymmetry": 0.44}, "C10": {"Vzz_1e21_V_per_m2": 3.34, "asymmetry": 0.06}, "C11": {"Vzz_1e21_V_per_m2": -1.86, "asymmetry": 0.94}, "C12": {"Vzz_1e21_V_per_m2": -3.36, "asymmetry": 0.88}, "C13": {"Vzz_1e21_V_per_m2": -2.22, "asymmetry": 0.16}, "C14": {"Vzz_1e21_V_per_m2": 3.02, "asymmetry": 0.07}, "C15": {"Vzz_1e21_V_per_m2": 3.04, "asymmetry": 0.08}, "C16": {"Vzz_1e21_V_per_m2": 3.28, "asymmetry": 0.21}, "C17": {"Vzz_1e21_V_per_m2": 2.8, "asymmetry": 0.26}, "C18": {"Vzz_1e21_V_per_m2": 3.17, "asymmetry": 0.08}, "C19": {"Vzz_1e21_V_per_m2": 4.52, "asymmetry": 0.17}, "C20": {"Vzz_1e21_V_per_m2": 2.86, "asymmetry": 0.23}, "C21": {"Vzz_1e21_V_per_m2": 2.82, "asymmetry": 0.11}, "C22": {"Vzz_1e21_V_per_m2": 2.92, "asymmetry": 0.12}, "C23": {"Vzz_1e21_V_per_m2": 2.69, "asymmetry": 0.06}, "C24": {"Vzz_1e21_V_per_m2": 2.56, "asymmetry": 0.54}, "C25": {"Vzz_1e21_V_per_m2": 2.99, "asymmetry": 0.14}, "C26": {"Vzz_1e21_V_per_m2": 3.05, "asymmetry": 0.05}, "C27": {"Vzz_1e21_V_per_m2": 4.01, "asymmetry": 0.34}, "H1": {"Vzz_1e21_V_per_m2": 3.43, "asymmetry": 0.19, "isotope": "2H", "quadrupole_coupling_size_MHz": 0.237, "highest_NQR_line_MHz": 0.189}, "H2": {"Vzz_1e21_V_per_m2": 2.85, "asymmetry": 0.05, "isotope": "2H", "quadrupole_coupling_size_MHz": 0.197, "highest_NQR_line_MHz": 0.15}, "H3": {"Vzz_1e21_V_per_m2": 2.6, "asymmetry": 0.06, "isotope": "2H", "quadrupole_coupling_size_MHz": 0.18, "highest_NQR_line_MHz": 0.137}, "H4": {"Vzz_1e21_V_per_m2": 2.53, "asymmetry": 0.03, "isotope": "2H", "quadrupole_coupling_size_MHz": 0.175, "highest_NQR_line_MHz": 0.132}, "H5": {"Vzz_1e21_V_per_m2": 2.83, "asymmetry": 0.06, "isotope": "2H", "quadrupole_coupling_size_MHz": 0.196, "highest_NQR_line_MHz": 0.15}, "H6": {"Vzz_1e21_V_per_m2": 2.85, "asymmetry": 0.07, "isotope": "2H", "quadrupole_coupling_size_MHz": 0.197, "highest_NQR_line_MHz": 0.151}, "H7": {"Vzz_1e21_V_per_m2": 2.51, "asymmetry": 0.06, "isotope": "2H", "quadrupole_coupling_size_MHz": 0.174, "highest_NQR_line_MHz": 0.133}, "H8": {"Vzz_1e21_V_per_m2": 2.44, "asymmetry": 0.02, "isotope": "2H", "quadrupole_coupling_size_MHz": 0.168, "highest_NQR_line_MHz": 0.127}, "H9": {"Vzz_1e21_V_per_m2": 2.87, "asymmetry": 0.08, "isotope": "2H", "quadrupole_coupling_size_MHz": 0.198, "highest_NQR_line_MHz": 0.152}, "H10": {"Vzz_1e21_V_per_m2": 2.81, "asymmetry": 0.05, "isotope": "2H", "quadrupole_coupling_size_MHz": 0.195, "highest_NQR_line_MHz": 0.148}, "H11": {"Vzz_1e21_V_per_m2": 2.67, "asymmetry": 0.09, "isotope": "2H", "quadrupole_coupling_size_MHz": 0.184, "highest_NQR_line_MHz": 0.142}, "H12": {"Vzz_1e21_V_per_m2": 2.88, "asymmetry": 0.06, "isotope": "2H", "quadrupole_coupling_size_MHz": 0.199, "highest_NQR_line_MHz": 0.153}, "H13": {"Vzz_1e21_V_per_m2": 2.5, "asymmetry": 0.04, "isotope": "2H", "quadrupole_coupling_size_MHz": 0.173, "highest_NQR_line_MHz": 0.131}, "H14": {"Vzz_1e21_V_per_m2": 2.57, "asymmetry": 0.03, "isotope": "2H", "quadrupole_coupling_size_MHz": 0.178, "highest_NQR_line_MHz": 0.135}, "H15": {"Vzz_1e21_V_per_m2": 2.6, "asymmetry": 0.04, "isotope": "2H", "quadrupole_coupling_size_MHz": 0.18, "highest_NQR_line_MHz": 0.137}, "H16": {"Vzz_1e21_V_per_m2": 2.9, "asymmetry": 0.06, "isotope": "2H", "quadrupole_coupling_size_MHz": 0.2, "highest_NQR_line_MHz": 0.153}, "H17": {"Vzz_1e21_V_per_m2": 2.86, "asymmetry": 0.06, "isotope": "2H", "quadrupole_coupling_size_MHz": 0.198, "highest_NQR_line_MHz": 0.151}, "H18": {"Vzz_1e21_V_per_m2": 2.87, "asymmetry": 0.04, "isotope": "2H", "quadrupole_coupling_size_MHz": 0.198, "highest_NQR_line_MHz": 0.151}, "H19": {"Vzz_1e21_V_per_m2": 2.67, "asymmetry": 0.08, "isotope": "2H", "quadrupole_coupling_size_MHz": 0.185, "highest_NQR_line_MHz": 0.142}, "H20": {"Vzz_1e21_V_per_m2": 2.68, "asymmetry": 0.1, "isotope": "2H", "quadrupole_coupling_size_MHz": 0.185, "highest_NQR_line_MHz": 0.143}, "H21": {"Vzz_1e21_V_per_m2": 2.88, "asymmetry": 0.07, "isotope": "2H", "quadrupole_coupling_size_MHz": 0.199, "highest_NQR_line_MHz": 0.153}, "H22": {"Vzz_1e21_V_per_m2": 2.79, "asymmetry": 0.05, "isotope": "2H", "quadrupole_coupling_size_MHz": 0.193, "highest_NQR_line_MHz": 0.147}, "H23": {"Vzz_1e21_V_per_m2": 2.87, "asymmetry": 0.06, "isotope": "2H", "quadrupole_coupling_size_MHz": 0.198, "highest_NQR_line_MHz": 0.152}, "H24": {"Vzz_1e21_V_per_m2": 2.7, "asymmetry": 0.09, "isotope": "2H", "quadrupole_coupling_size_MHz": 0.187, "highest_NQR_line_MHz": 0.144}, "H25": {"Vzz_1e21_V_per_m2": 2.84, "asymmetry": 0.07, "isotope": "2H", "quadrupole_coupling_size_MHz": 0.196, "highest_NQR_line_MHz": 0.151}, "H26": {"Vzz_1e21_V_per_m2": 2.86, "asymmetry": 0.06, "isotope": "2H", "quadrupole_coupling_size_MHz": 0.198, "highest_NQR_line_MHz": 0.151}, "H27": {"Vzz_1e21_V_per_m2": 2.67, "asymmetry": 0.07, "isotope": "2H", "quadrupole_coupling_size_MHz": 0.185, "highest_NQR_line_MHz": 0.142}, "H28": {"Vzz_1e21_V_per_m2": 2.49, "asymmetry": 0.05, "isotope": "2H", "quadrupole_coupling_size_MHz": 0.172, "highest_NQR_line_MHz": 0.131}, "H29": {"Vzz_1e21_V_per_m2": 2.87, "asymmetry": 0.05, "isotope": "2H", "quadrupole_coupling_size_MHz": 0.199, "highest_NQR_line_MHz": 0.151}, "O1": {"Vzz_1e21_V_per_m2": -18.2, "asymmetry": 0.92, "isotope": "17O", "quadrupole_coupling_size_MHz": 11.3, "highest_NQR_line_MHz": 3.02}, "O2": {"Vzz_1e21_V_per_m2": 18.0, "asymmetry": 0.92, "isotope": "17O", "quadrupole_coupling_size_MHz": 11.2, "highest_NQR_line_MHz": 2.99}, "O3": {"Vzz_1e21_V_per_m2": 12.1, "asymmetry": 0.16, "isotope": "17O", "quadrupole_coupling_size_MHz": 7.5, "highest_NQR_line_MHz": 2.24}, "O4": {"Vzz_1e21_V_per_m2": -17.6, "asymmetry": 0.96, "isotope": "17O", "quadrupole_coupling_size_MHz": 10.9, "highest_NQR_line_MHz": 2.9}, "O5": {"Vzz_1e21_V_per_m2": 12.1, "asymmetry": 0.1, "isotope": "17O", "quadrupole_coupling_size_MHz": 7.46, "highest_NQR_line_MHz": 2.23}, "O6": {"Vzz_1e21_V_per_m2": -17.6, "asymmetry": 0.98, "isotope": "17O", "quadrupole_coupling_size_MHz": 10.9, "highest_NQR_line_MHz": 2.9}, "N": {"Vzz_1e21_V_per_m2": -11.3, "asymmetry": 0.21, "Vzz_axis": "at 69° to the line to its nearest atom, an H", "isotope": "14N", "quadrupole_coupling_size_MHz": 5.57, "highest_NQR_line_MHz": 4.47}, "S": {"Vzz_1e21_V_per_m2": -1.68, "asymmetry": 0.47, "isotope": "33S", "quadrupole_coupling_size_MHz": 2.82, "highest_NQR_line_MHz": 1.46}}}, "structure": {"cell": {"a": 5.665, "b": 8.116, "c": 12.896, "alpha": 89.5, "beta": 79.7, "gamma": 80.24}, "sites": [["C", "1a", 0, 0, 0], ["C", "1a", -0.0041, 0.5889, 0.4776], ["C", "1a", 0.0436, 0.8377, 0.9576], ["C", "1a", 0.0564, 0.5486, 0.2612], ["C", "1a", 0.1405, 0.0393, 0.0826], ["C", "1a", 0.1163, 1.0014, 0.6062], ["C", "1a", 0.2019, 0.4278, 0.3271], ["C", "1a", 0.183, 0.0188, 0.4983], ["C", "1a", 0.2476, 0.2545, 0.2768], ["C", "1a", 0.2524, 0.0558, 0.675], ["C", "1a", 0.3123, 0.2601, 0.1536], ["C", "1a", 0.3662, 0.431, 0.1162], ["C", "1a", 0.3854, 0.0928, 0.4604], ["C", "1a", 0.4537, 0.1298, 0.6359], ["C", "1a", 0.4524, 0.6261, 0.7008], ["C", "1a", 0.5208, 0.1503, 0.528], ["C", "1a", 0.5459, 0.5174, 0.7731], ["C", "1a", 0.5981, 0.6536, 0.6056], ["C", "1a", 0.662, 0.6015, 0.0892], ["C", "1a", 0.6854, 0.0736, 0.8947], ["C", "1a", 0.7278, 0.9113, 0.8539], ["C", "1a", 0.7872, 0.4366, 0.7504], ["C", "1a", 0.8229, 0.1183, 0.966], ["C", "1a", 0.838, 0.5712, 0.5824], ["C", "1a", 0.9102, 0.794, 0.8849], ["C", "1a", 0.9325, 0.4635, 0.6552], ["C", "1a", 1.0003, 0.7195, 0.3148], ["H", "1a", -0.0418, 0.272, 0.1344], ["H", "1a", -0.0407, 0.944, 0.6367], ["H", "1a", 0.0767, 0.9759, 0.1557], ["H", "1a", 0.0816, 0.2006, 0.2982], ["H", "1a", 0.0788, 0.975, 0.4445], ["H", "1a", 0.1195, 0.3996, 0.6365], ["H", "1a", 0.1716, 0.7651, 0.3164], ["H", "1a", 0.1695, 0.6284, 0.4859], ["H", "1a", 0.1819, 0.7451, 0.9834], ["H", "1a", 0.1998, 0.0402, 0.7592], ["H", "1a", 0.332, 0.9834, 0.0575], ["H", "1a", 0.2656, 0.6904, 0.7185], ["H", "1a", 0.3736, 0.4703, 0.3332], ["H", "1a", 0.3731, 0.4336, 0.0306], ["H", "1a", 0.4795, 0.1717, 0.1259], ["H", "1a", 0.4306, 0.496, 0.8471], ["H", "1a", 0.5595, 0.1735, 0.6889], ["H", "1a", 0.5265, 0.7385, 0.5492], ["H", "1a", 0.5624, 0.7147, 0.1324], ["H", "1a", 0.6274, 0.6062, 0.0082], ["H", "1a", 0.5424, 0.1661, 0.8721], ["H", "1a", 0.6758, 0.2093, 0.4967], ["H", "1a", 0.6206, 0.8753, 0.7989], ["H", "1a", 0.8558, 0.5929, 0.0877], ["H", "1a", 0.7917, 0.2459, 0.9963], ["H", "1a", 0.8624, 0.3519, 0.8063], ["H", "1a", 0.8835, 0.8079, 0.2741], ["H", "1a", 0.8851, 0.5029, 0.2593], ["H", "1a", 0.9445, 0.6672, 0.8533], ["O", "1a", 0.0532, 0.4269, 0.4286], ["O", "1a", 0.1808, 0.5653, 0.1566], ["O", "1a", 0.4734, 0.9479, 0.2741], ["O", "1a", 0.591, 0.4544, 0.1386], ["O", "1a", 0.7055, 0.1719, 0.3042], ["O", "1a", 0.8685, 0.7069, 0.4187], ["N", "1a", 0.1283, 0.2177, 0.0986], ["S", "1a", 0.4788, 0.1072, 0.3228]], "relaxed_in": "r²SCAN+rVV10", "starting_structure": "a measured one from the Crystallography Open Database"}, "ground_state": {"method": "r²SCAN+rVV10", "program": "dft", "energy_above_hull_meV_per_atom": 219, "magnetic_order": "none"}, "notes_on_the_results": {"notes": ["By Löwdin's projections, N's p orbital along the axis of Vzz holds 1.75 electrons, and the two across it 1.18 each on average. These counts move charge from anions to cations, so they compare only between sites with like neighbours, and to about 0.03 electron. In our tests such counts followed large changes of a gradient, but not always those of about 10%.", "Where the asymmetry is near 1, Vzz's sign and axis say little.", "The remaining notes are on the crystal's structure and ground state.", "Its volume ends 6% smaller than in the measured structure from which it began. The calculation leaves out thermal and zero-point expansion."]}, "run_times": {"this_property": ["r²SCAN+rVV10 single point with electric field gradients (64 atoms, 80 k-points): 64 s on 16 vCPUs (Intel Xeon).", "r²SCAN+rVV10 single point (64 atoms, 80 k-points): 77 s on 16 vCPUs (Intel Xeon).", "Together these used 38 vCPU-minutes."]}}